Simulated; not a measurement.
{"formula": "Hf2PdZn6", "space_group": "P-3m1", "property": "optical response and colour of a metal", "method": {"name": "r²SCAN", "program": "dft", "known_error": "In our tests on 21 metals, its reflectance near 633 nm missed the measured one by 4 percentage points in the median, but by 19 to 28 in copper, TiN and AuAl₂, and in an earlier test by 38 in VN."}, "notes": ["The spectrum is that of independent particles, without local fields or spin–orbit coupling. The free electrons' damping isn't calculated, but taken as 0.1 eV. The transitions between bands are smeared by 0.1 eV, and their lifetimes, which would smooth peaks and dips, are left out.", "A reflectance is a flat surface's at normal incidence, and the colour is that of its mirror reflection in daylight. They and ε are means over polarisations. The film is free-standing and has that mean ε, and the sunlight is AM1.5G. The sphere is far smaller than the wavelength, and a value for a range is a mean over photon energy.", "The lowest plasmon is taken as the first energy at which ε₁ rises through zero with an ε₂ under 2, or under 5 if that zero is sharp. The strongest peak of energy loss can lie far higher. Over 8 eV ε₁ often grazes zero, so the plasmon can be many eV wide, and another zero could have counted. Its energy hasn't been tested against measurement."], "values": {"unscreened_plasma_energy_of_free_electrons_eV": 3.71, "least_unscreened_plasma_energy_over_polarisations_eV": 3.35, "polarisation_of_plasmon_and_onset": "along c", "lowest_plasmon_eV": 13.88, "interband_onset_eV": null, "reflectance_percent": {"450 nm": 50, "550 nm": 55, "633 nm": 60, "650 nm": 61}, "permittivity_at_633_nm": {"ε1": -6.7, "ε2": 17}, "interband_ε2": {"0.5 eV": 111, "0.75 eV": 75, "1 eV": 48, "1.25 eV": 32, "1.5 eV": 23, "2 eV": 17, "3 eV": 11, "5 eV": 8.9}, "plasmonic_quality_−ε1/ε2_at_633_nm": 0.39, "colour_CIELAB": {"L*": 79, "a*": 3, "b*": 7, "C*": 7}, "sunlight_absorbed_by_an_opaque_piece_percent": 36, "daylight_through_a_10_nm_film_percent": 30, "width_of_hyperbolic_range_eV": 0.0, "absorption_of_a_small_sphere_in_water_um2_per_um3": {"400 to 700 nm": 19, "700 to 1350 nm": 4.6}, "mean_interband_ε2_from_800_to_2500_nm": 54}, "structure": {"cell": {"a": 5.427, "c": 5.552}, "sites": [["Hf", "2d", "1/3", "2/3", 0.1356], ["Pd", "1a", 0, 0, 0], ["Zn", "6i", 0.1791, 0.8209, 0.6696]], "relaxed_in": "r²SCAN", "starting_structure": "a calculated one from the Alexandria database"}, "ground_state": {"method": "r²SCAN", "program": "dft", "energy_above_hull_meV_per_atom": 84, "magnetic_order": "none"}, "notes_on_the_results": {"notes": ["The free electrons' plasma energy is 3.71 eV (3.4 across c and 4.3 along c). The plasmon is given for light polarised along c, where the crystal conducts best. That polarisation's ε₁ first rises through zero at 2.82 eV, but with an ε₂ of 10 that is too damped to count as a plasmon. The lowest zero that is sharp, or has little loss, is the plasmon at 13.88 eV.", "For light polarised along c, the ε₂ of the transitions between bands is already over 1 at 0.3 eV, the lowest energy that is looked at, so no onset is given. A clear window, in which it stays under 1 just above the plasmon, is looked for only where the plasmon lies under 5 eV.", "At 633 nm, depending on the polarisation, it reflects 59% across c and 63% along c, a contrast of 4 points.", "The absorption of a small sphere of it in water has no strong, clear peak between 0.5 and 5 eV, but rises to 54 μm² per μm³ by 5 eV. The sphere's plasmon needs ε₁ near −3.5 and a small ε₂.", "From 2.82 eV to 4.07 eV, ε₁ is negative for one polarisation and positive for another, and that is the widest of several such stretches. But to count as hyperbolic it has to be larger in size than ε₂ in both, and no such range is 0.05 eV wide. Within that stretch it comes nearest at 3.21 eV, where ε is −2.2 + 11i across c and 2.2 + 11i along c."]}, "run_times": {"this_property": ["r²SCAN single point with independent-particle optics (9 atoms, 486 k-points, 131 bands, k·p interpolation between the k-points): 64 s on 4 vCPUs (AMD EPYC)."]}}